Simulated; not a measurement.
{"formula": "Ca2YSbO6", "space_group": "R-3", "property": "band gap", "method": {"name": "HSE06, without phonons or spin–orbit coupling, but for the values that name the coupling", "program": "dft"}, "notes": ["The change that spin–orbit coupling makes to the gap is from HSE06 made self-consistent with it.", "Coordinates of k are in the reciprocal axes of the conventional cell."], "structure": {"cell": {"a": 5.765, "c": 13.951}, "sites": [["Ca", "6c", 0, 0, 0.2703], ["Y", "3a", 0, 0, 0], ["Sb", "3b", 0, 0, 0.5], ["O", "18f", 0.0331, 0.416, 0.2506]], "relaxed_in": "r²SCAN", "starting_structure": "a calculated one, made by putting other elements into a structure from the Materials Project or the Crystallography Open Database and relaxing it with the learned potential PET-OMat"}, "values": {"band_gap_eV": 5.8, "gap_type": "indirect", "valence_top_at": "zone-boundary point k = (0.5, 0, 0.5)", "conduction_bottom_at": "Γ", "least_direct_gap_eV": 6.1, "least_direct_gap_at": "Γ", "band_gap_with_spin_orbit_eV": 5.8, "least_direct_gap_with_spin_orbit_eV": 6.1}, "ground_state": {"method": "r²SCAN", "program": "dft", "energy_above_hull_meV_per_atom": 26, "band_gap_eV": 4.79, "band_gap_with_spin_orbit_eV": 4.79, "magnetic_order": "none"}, "notes_on_the_results": {"notes": ["The remaining notes are on the crystal's structure and ground state.", "The crystal lies 26 meV per atom above another structure of this formula, one from our own calculations in space group P2_1/c."], "on_the_method": {"known_error": "In our tests on crystals other than halides to which it gave 4 to 6 eV, HSE06 missed 14 measured band gaps by 0.4 eV on average, nearly always too narrow, and 28 edges of absorption by as much, either way."}}, "run_times": {"this_property": ["HSE06 single point with band energies, 2 runs (10 atoms): 9 s (50 k-points, bands at 3 k-points) and 9 s (3×3×3 k-mesh, bands at 1 k-point) on 16 vCPUs (AMD EPYC).", "HSE06+SOC single point with band energies (10 atoms, 3×3×3 k-mesh, bands at 1 k-point): 41 s on 16 vCPUs (AMD EPYC).", "Together these used 16 vCPU-minutes."]}}